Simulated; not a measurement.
{"formula": "Mg6ZnGa2", "space_group": "C2/m", "property": "plasma frequency and Fermi velocity", "method": {"name": "r²SCAN", "program": "The DFT code and BoltzTraP2 26.3.1", "known_error": "In our tests on 28 metals, its plasma frequencies missed the measured ones by 13% in the median and were mostly too high, most of all in the magnets Fe and FeSn, at 1.7 and 2.6 times the measured."}, "notes": ["BoltzTraP2 interpolated the bands from 14394 irreducible k-points. The sums over the Fermi surface are at 300 K, without spin–orbit coupling. The plasma frequency is Drude's, unscreened. All electrons are taken to have one mean free path λ, which isn't calculated. Correlations that make electrons heavier are left out."], "structure": {"cell": {"a": 9.245, "b": 4.395, "c": 8.947, "beta": 104.55}, "sites": [["Mg", "4i", 0.0016, 0, 0.6838], ["Mg", "4i", 0.3326, 0, 0.4443], ["Mg", "4i", 0.3371, 0, 0.0973], ["Zn", "2a", 0, 0, 0], ["Ga", "4i", 0.3289, 0, 0.7695]], "relaxed_in": "r²SCAN", "starting_structure": "a calculated one from the Alexandria database"}, "values": {"plasma_frequency_eV": 6.85, "rms_fermi_velocity_1e5_m_per_s": 9.85, "resistivity_times_mean_free_path_1e-16_ohm_m2": 11.1, "lowest_plasma_frequency_eV": 6.43, "highest_plasma_frequency_eV": 7.09, "resistivity_times_mean_free_path_along_best_axis_1e-16_ohm_m2": 10.2, "resistivity_times_mean_free_path_along_worst_axis_1e-16_ohm_m2": 12.5}, "ground_state": {"method": "r²SCAN", "program": "dft", "energy_above_hull_meV_per_atom": 84, "magnetic_order": "none"}, "notes_on_the_results": {"notes": ["The plasma frequency is 7.09 eV at 17° from a, 7.02 along b and 6.43 at 17° from the normal to the ab plane, with a root mean square of 6.85. On their own k-mesh, these sums have 0.36 states per eV and atom at the Fermi level.", "The resistivity times λ is 10.2 × 10⁻¹⁶ Ω m² at 14° from a, 10.8 along b and 12.5 at 14° from the normal to the ab plane, with a harmonic mean of 11.1."]}, "run_times": {"this_property": ["r²SCAN single point with band energies, 21 runs (9 atoms, 288 k-points): from 9 s (bands at 128 k-points) to 36 s (bands at 2,057 k-points) on 16 vCPUs (AMD EPYC), summing to 7.4 min.", "BoltzTraP2, band interpolation and Boltzmann transport, 4 runs (9 atoms): from 15 s (7 bands, 128 irreducible k-points) to 39 s (8 bands, 2,341 irreducible k-points) on 4 vCPUs (AMD EPYC), summing to 93 s.", "BoltzTraP2, band interpolation and Boltzmann transport, 2 runs (9 atoms, 8 bands): 2.1 min (6,954 irreducible k-points) and 12 min (14,394 irreducible k-points) on 32 vCPUs (Intel Xeon).", "Together these used 9.4 vCPU-hours."]}}